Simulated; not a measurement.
{"film": "amorphous InGaZnO₄ of low density (5.24 g/cm³)", "defect": "one added H", "series": "Added H atoms in amorphous InGaZnO₄ of low density (5.24 g/cm³), from site to site", "method": "Plane-wave PAW DFT in our DFT code, at the one k-point (¼, ¼, ¼) and at the film's own fixed lattice. r²SCAN found the structures, with the middle of a smooth cutoff at 330 eV in the searches and then at 540 eV. HSE06, DD-PBE0 and HISS are single points at those structures, at 510 eV. DD-PBE0 has 1/ε∞ = 0.307 of exact exchange, by the film's calculated ε∞, and HISS is a double range-separated hybrid. An even number of electrons was relaxed without spin, and then tested for a lower magnetic state in r²SCAN, but in the hybrids only at saddles with a narrow gap. \"HSE06, relaxed\" is no single point, but has each structure converged again in HSE06. At each charge DFT relaxed starting structures about the site, and for a full shell that stayed there a learned potential proposed more. The lowest form at the site was taken, which needn't be the lowest in the cell. Where hops were searched, it then settled, step by step, into any lower minimum that it reaches with its electrons kept, either over less than 0.2 eV or, if that minimum is no hop away, by a way no higher than its lowest hop. Values are for the settled form unless they say otherwise. H was searched throughout one sphere, of radius 3.5 Å about an O, so its forms lie at different places. At +1 it's a hydroxyl. At −1 it was searched as H⁻ on metal, and separately as a hydroxyl beside two electrons that metals trap within 4.2 Å of the H, and a level takes the lower of those in each method unless it says otherwise. That second search mostly began by drawing two metals together as the O between them made way. It had no learned potential, hops or settling, so how fast its form arises is unknown, and charge 0 wasn't started from it. A formation energy has the Fermi level at the conduction edge, counts O from ½O₂ and H from ½H₂ at rest, and has Kumagai and Oba's correction for a charge's images. A level (q/q′) is the Fermi level at which those charges tie. Levels are counted from the same method's conduction edge in the perfect cell, with its atoms at rest, so a negative one is in the gap and a positive one in the band. That edge is at Γ, from a 2×2×2 mesh. Electrons that spread over more than a quarter of the atoms are the band's, and give no value. Atoms' shares and charges, lengths and harmonic wavenumbers are r²SCAN's. A free energy adds the ideal gas and three modes for each atom that comes or goes, and no other change in the film's vibrations or edges. To see whether the glass itself had relaxed, each full shell's form was undone, with any missing O put back in the best of up to 25 holes. A form one hop away wasn't, and may include such a gain. It's the end of one of the lowest few hops, and others may end lower. In, Ga and Zn count as bonded to O within 2.65, 2.35 and 2.5 Å, and to H within 2.45, 2.2 and 2.25. A bond to O is broken or made if it passes that by 0.15 Å on both sides. Coordinates are in Å from the O, the vacant site, the H or the middle of two H.", "film's_making": "The film is modelled by 8 cubic, periodic and stoichiometric cells of 168 atoms, with no surface and no hydrogen of their own. A learned potential cooled each from a melt, at 10 K/ps from 1,900 to 700 K, in a swollen box that it then released, which left it less dense, with wider voids. r²SCAN relaxed the cells to zero pressure, though a cube keeps a shear stress of about 1 GPa, and aged them: it put a vacancy (neutral, and +2) or a proton at each O, or a hydride beside each metal atom, relaxed, undid that and relaxed again, and kept any form that was over 0.04 eV lower with no O–O or metal–metal bond. A wider search can still find lower ones. A sputtered or ALD film isn't made so, and its structure may differ.", "known_errors": "At 34 sites r²SCAN's search was repeated with twice the effort and another seed. Of their 60 forms, 49 kept their energy within 0.05 eV. Seven came out lower, by up to 0.4 eV (about 30% of r²SCAN's gap), and four higher, by up to 0.75. Forms in five compositions were relaxed again in cells eight times as large, in r²SCAN at the lower cutoff and with no new search. Some bare vacancies then gave their electrons to the band, and fell by 0.4 to 1.5 eV (30% of r²SCAN's gap or more), so the small cell can hold forms that a film wouldn't. They were all three neutral ones whose filled level lay within 0.3 eV of the conduction edge, three of 13 from there to 0.7, and seven of nine at +1 within 0.6, but none of 13 deeper forms. With electrons kept at the defect, 39 levels moved by 0.05 eV (root mean square; 4% of that gap), and 81 formation energies by 0.06, but 20 others, in which more than five atoms move over 0.5 Å, by 0.18 (15%). At the same structures, 16 r²SCAN levels differed in VASP by 0.04 eV, and 40 formation energies by 0.07 (root mean squares; 3 and 5% of the gap). From each method's conduction edge, 29 levels lay on average 0.57 eV higher in r²SCAN than in the RPA with G₀W₀'s edge, and 0.40 higher in HSE06 (19 and 14% of G₀W₀'s gap). DD-PBE0's and HISS's differed from the RPA's by 2 and 5% of it (root mean squares), though their gaps are 17% wider. Those tests were made before the hydroxyl was searched at −1. With about twice the starts its energy stayed within 0.05 eV at 17 of 24 sites, fell at six, by up to 0.3 eV (about 25% of r²SCAN's gap), and rose at one, by 0.4. A site then also starts from the whole cell's other minima, which lowered about one in eight, by a median of 0.3 eV and up to 1.2. Others may be missed by as much. In cells eight times as large, 20 forms with two electrons trapped beside one H were relaxed again too. Five of the nine whose filled level lay over r²SCAN's conduction edge or within 0.3 eV of it gave them to the band, but none of 11 deeper ones. With their electrons kept, their levels moved by 0.05 eV (root mean square; 3% of r²SCAN's gap). With the hydroxyl, 13 r²SCAN levels differed in VASP by 0.02 eV (2% of the gap), and 11 lay on average 0.57 eV over the RPA's, HSE06's 0.36 over, DD-PBE0's 0.04 under and HISS's 0.06 over (19, 12, 1 and 2% of G₀W₀'s gap). The correction for images puts its whole charge at the H, which by a model of two point charges lowers its level by about 0.02 eV.", "lab_check": "We found no measured thermodynamic level or formation energy of this defect in an amorphous film, so those and their trends with composition are unchecked. r²SCAN and HSE06 make H a shallow donor in crystalline ZnO, In₂O₃ and β-Ga₂O₃, as H or muonium is observed to be, while DD-PBE0 and HISS put its (+1/−1) level 0.3 eV under β-Ga₂O₃'s conduction edge. In dense amorphous InGaZnO₄ each method makes the lowest H⁺ stabler than the lowest H⁻ up to the conduction edge, in all eight cells, and in HSE06 no neutral atom was stable at any of 58 sites, as measured carriers and muons imply. A hydroxyl beside two trapped electrons, which was searched after that check, is stabler than the cell's lowest H⁺ at the edge in one of them in DD-PBE0 and HISS, and in none in r²SCAN or HSE06. With no bar set, H⁻'s filled level there (at the 50 or so sites where it stood out from the valence band) was on average 27% shallower in HSE06 than a measured state that grows with H but may be OH's, and 3 to 6% deeper in HISS and DD-PBE0. Five of hydrogen's harmonic wavenumbers in crystalline ZnO and In₂O₃ were 5.3% from measured ones in r²SCAN (root mean square, with the stretches' anharmonicity taken out), which just misses our bar of 5%. HSE06's gap of amorphous InGaZnO₄ is 21% under measured ones, and DD-PBE0's and HISS's are 8 to 9% over.", "cell": {"atoms": "In24 Ga24 Zn24 O96", "side_Å": 13.34, "film's_density_g/cm³": 5.24}, "site": "cell 8, site 78, an O that was chosen at random, apart from its cell's others", "cell's_gap_eV": {"r²SCAN": 1.46, "HSE06": 2.59, "DD-PBE0": 3.84, "HISS": 3.47, "HSE06, relaxed": 2.65}, "calculated_static_permittivity_in_the_correction": 10.0, "charges": [{"charge": "+1", "starting_structures": "60, of which 11 went to another place or bonding", "hydrogen_is": "a hydroxyl", "hydrogen": [{"nearest_O_Å": 0.982, "next_O_Å": 1.84, "between_those_O_Å": 2.74, "nearest_O's_metals": "Zn at 2.04 Å (4 O), Zn at 2.13 Å (5 O), In at 2.26 Å (5 O)", "Bader_charge_e": 0.6}], "from_the_chosen_site_Å": 4.67, "film's_change": {"furthest_move": "Zn by 2.52 Å", "move_over_0.5_Å": "3 Zn and 4 O", "bonds_broken": "5 Zn–O", "bonds_made": "5 Zn–O"}, "atoms_within_3.5_Å_xyz": "H 0.00 0.00 0.00; O -0.12 -0.23 0.95; O 0.41 1.18 -1.35; Zn 1.87 -0.86 1.38; Zn -1.97 0.48 1.44; Ga -0.80 2.43 -0.65; In -0.94 -2.33 0.97; Zn 1.87 1.93 -0.19; O -2.72 -1.16 0.58; O 1.14 -2.69 0.78; O -2.36 1.95 0.16; O 2.78 0.89 1.07; O -1.13 -2.20 -1.95; O 1.61 -1.73 -2.19; O 0.46 3.18 0.46; Zn -2.72 -1.14 -1.58; Ga 0.94 1.19 -3.12", "H's_wavenumbers_cm⁻¹": [3419, 1055, 870], "formation_energy_eV": {"r²SCAN": -0.83, "HSE06": -0.64, "DD-PBE0": -0.13, "HISS": -0.29, "HSE06, relaxed": -0.59}, "of_which_the_images'_correction_in_r²SCAN_eV": 0.11}, {"charge": "0", "searched_without": "any start from the hydroxyl beside trapped electrons, which with one electron may be a form too, and the lowest", "starting_structures": "2, of which 2 gave electrons to the conduction band", "no_form": "r²SCAN found none here, and the hybrids weren't tried."}, {"charge": "−1", "searched_as": "H⁻ on metal", "starting_structures": "45, of which 4 went to another place or bonding and 4 gave electrons to the conduction band", "hydrogen_is": "H on metal", "hydrogen": [{"nearest_O_Å": 2.533, "its_metals": "In at 1.86 Å (5 O), In at 2.09 Å (4 O)", "Bader_charge_e": -0.45}], "from_the_chosen_site_Å": 3.16, "film's_change": {"furthest_move": "O by 0.77 Å", "move_over_0.5_Å": "3 O", "bonds_broken": "2 In–O and 1 Zn–O", "bonds_made": "1 In–O and 1 Ga–O"}, "atoms_within_3.5_Å_xyz": "H 0.00 0.00 0.00; In 0.68 -1.73 0.08; In -1.44 -0.13 1.51; O -0.77 1.90 1.48; O -1.57 1.59 -1.32; O -1.34 -2.10 0.84; O 1.07 -1.05 2.24; O 2.50 -1.19 -0.83; O -0.20 -2.31 -1.92; Ga -1.08 2.87 -0.08; Ga 2.60 0.46 -1.60; O 1.26 0.64 -2.83; Zn -0.43 1.59 -2.93; O 2.58 2.08 -0.69; Zn -2.08 -2.63 -0.82", "H's_wavenumbers_cm⁻¹": [1431, 860, 655], "highest_filled_Kohn–Sham_level_with_over_8%_on_H,_where_near_or_over_the_valence_edge_eV": {"r²SCAN": -0.84, "HSE06": -1.71, "DD-PBE0": -2.89, "HISS": -2.45, "HSE06, relaxed": -1.75}, "formation_energy_eV": {"r²SCAN": 1.28, "HSE06": 1.14, "DD-PBE0": 0.65, "HISS": 0.91, "HSE06, relaxed": 1.12}, "of_which_the_images'_correction_in_r²SCAN_eV": 0.11, "to_add_for_a_free_energy_eV": {"for its H, against 0.05 bar of H₂": {"100 °C": 0.3}}}, {"charge": "−1", "searched_as": "a hydroxyl beside two trapped electrons", "starting_structures": "95, of which 39 gave electrons to the conduction band, 14 went to another place or bonding and 4 trapped their charge elsewhere in the film", "hydrogen_is": "a hydroxyl", "hydrogen": [{"nearest_O_Å": 0.998, "next_O_Å": 1.67, "between_those_O_Å": 2.65, "nearest_O's_metals": "Ga at 1.85 Å (4 O), In at 2.15 Å (3 O)", "Bader_charge_e": 0.64}], "trapped_electrons": {"of_the_highest_filled_level": "In with 3 O has 26% (and gains 0.83 e), Zn with 3 O has 14% (and gains 0.24 e)", "closest_of_those_metals": "In–Zn at 2.60 Å, against 3.48 in the perfect film"}, "from_the_chosen_site_Å": 3.38, "film's_change": {"furthest_move": "In by 1.86 Å", "move_over_0.5_Å": "1 In, 1 Zn and 2 O", "bonds_broken": "2 In–O and 1 Zn–O", "bonds_made": "1 Zn–O"}, "atoms_within_3.5_Å_xyz": "H 0.00 0.00 0.00; O -0.06 0.90 0.42; O -0.05 -1.29 -1.06; Ga -1.31 2.06 -0.30; Zn -0.78 -0.22 -2.38; In 1.27 1.26 2.07; O -2.17 1.11 -1.65; Zn -1.12 -2.73 -0.47; O 0.65 -0.66 2.90; In 1.87 -2.02 -1.48; O 2.46 -1.93 0.49; O 2.91 1.19 0.74; O -2.49 -0.43 2.32", "H's_wavenumbers_cm⁻¹": [3042, 1197, 784], "trapped_electrons'_Kohn–Sham_level_eV": {"r²SCAN": -0.23, "HSE06": -0.78, "DD-PBE0": -1.82, "HISS": -1.21, "HSE06, relaxed": -0.92}, "formation_energy_eV": {"r²SCAN": 0.76, "HSE06": 0.57, "DD-PBE0": 0.2, "HISS": 0.56, "HSE06, relaxed": 0.52}, "of_which_the_images'_correction_in_r²SCAN_eV": 0.13, "to_add_for_a_free_energy_eV": {"for its H, against 0.05 bar of H₂": {"100 °C": 0.43}}, "relaxed_at_+1,_in_r²SCAN_at_the_lower_cutoff": {"over_the_form_given_at_+1_eV": 0.36, "film's_furthest_atom_from_its_first_place_Å": 1.73}}], "level_(+1/−1)_from_the_conduction_edge_eV": {"r²SCAN": 0.79, "HSE06": 0.61, "DD-PBE0": 0.17, "HISS": 0.42, "HSE06, relaxed": 0.55}, "that_level_with_each_form_at_−1_eV": {"searched as H⁻ on metal": {"r²SCAN": 1.06, "HSE06": 0.89, "DD-PBE0": 0.39, "HISS": 0.6, "HSE06, relaxed": 0.85}, "searched as a hydroxyl beside two trapped electrons": {"r²SCAN": 0.79, "HSE06": 0.61, "DD-PBE0": 0.17, "HISS": 0.42, "HSE06, relaxed": 0.55}}, "stable_charge_at_the_conduction_edge,_before_any_hop": {"r²SCAN": "+1", "HSE06": "+1", "DD-PBE0": "+1", "HISS": "+1", "HSE06, relaxed": "+1"}, "those_methods_agree_on_it": true, "repeats": [{"method": "Exact exchange with RPA correlation in our DFT code, on r²SCAN's orbitals, with a screening cutoff of 200 eV and at the same k-point and structures. The program warns of so coarse a mesh, but in one InGaZnO₄ cell a 2×2×2 one moved a level and two barriers by under 0.01 eV (about 1% of a barrier). The gap and the edge are G₀W₀'s, on r²SCAN, with a 2×2×2 mesh and a screening cutoff of 100 eV, and the images' correction is r²SCAN's.", "cell's_gap_eV": 3.1, "level_(+1/−1)_with_the_first_form_at_−1,_from_the_conduction_edge_eV": 0.42}], "notes": ["At charge +1, it settled outside the places or the bonding that were searched, and the values are for where it went.", "At charge +1, it settled further once its search was pooled with another in this cell.", "At charge +1, the film doesn't go back once the defect is undone, but in r²SCAN stays 0.30 eV over where it began.", "In the second form at −1, in r²SCAN, the highest filled level lies over the conduction edge or within 0.3 eV of it, so in a larger cell the band may take its electrons.", "In the second form at −1, the film doesn't go back once the defect is undone, but in r²SCAN stays 0.57 eV over where it began."], "note_on_the_runs": "A run of rough relaxations has up to four, with the time of all and the steps of the longest.", "run_times": ["rough r²SCAN relaxations of a search, in our DFT code, 33 runs (168 to 169 atoms): 48 to 633 s each on 8 vCPUs (AMD EPYC).", "relaxations with a learned potential, and not DFT, 2 runs (169 atoms): 5 to 6 s each on one shared H100.", "rough r²SCAN relaxations of a search, in our DFT code, 29 runs (168 to 169 atoms): 76 to 1,460 s each on 4 vCPUs (AMD EPYC, Intel Xeon).", "r²SCAN relaxation and single point, in our DFT code, 7 runs (168 to 169 atoms): 216 to 377 s each on 8 vCPUs (AMD EPYC, AMD EPYC 9755, Intel Xeon).", "single points in HSE06, DD-PBE0, HISS, with the search for lower states, in our DFT code, 2 runs (169 atoms): 43 to 45 s each on one H100.", "HSE06 relaxation and single point, in our DFT code, 2 runs (169 atoms): 25 to 28 s each on one H100.", "r²SCAN force constants by finite differences, in our DFT code, 3 runs (169 atoms): 360 to 440 s each on 8 vCPUs (AMD EPYC).", "single points in HSE06, DD-PBE0, HISS, with the search for lower states, in our DFT code, 2 runs (168 to 169 atoms): 41 to 45 s each on one H200.", "HSE06 relaxation and single point, in our DFT code, 2 runs (168 to 169 atoms): 22 to 24 s each on one H200.", "the molecule H₂ in each method, in our DFT code (2 atoms): 47 s on one H200.", "single point with r²SCAN, then GW, in our DFT code (168 atoms): 38 s on one H200.", "single point with r²SCAN, then the RPA, in our DFT code (169 atoms): 327 s on one H100.", "single point with r²SCAN, then the RPA, in our DFT code (169 atoms): 112 s on one H200.", "single points in r²SCAN, HSE06, DD-PBE0, HISS, with the search for lower states, in our DFT code (168 atoms): 135 s on one H200.", "single points in HSE06, with the search for lower states, in our DFT code (168 atoms): 37 s on one H200."]}